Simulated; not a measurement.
{"step": "CH3N* → CH2N* + H*", "face": "CoSi₂(111)", "about": "Part of a network of reactions for the thermal atomic layer deposition of CoSi2 on itself. The slab was cut from the crystal at rev-vdW-DF2's lattice (a = 5.349 Å), and is 10.7 Å thick, with its lowest 50% of atoms held and Si outermost. In rev-vdW-DF2 it had the lowest surface energy of 18 endings of 9 low-index faces that aren't polar, each in its smallest cell, at chemical potentials midway between those of the film's equilibria with its two neighbouring solids. In rev-vdW-DF2's tests of this slab with Cl, CO and an adatom, a finer k-mesh than the energies' moved an energy of adsorption by up to 0.02 eV (1.6%), a wider cell (where the site was the same) by 0.01 eV (1.2%), and more held layers by 0.09 eV (7.5%), where the percentages are of those energies' mean size.", "method": "Plane-wave PAW DFT in our DFT code. rev-vdW-DF2 made the structures and vibrations, from starts that learned potentials proposed, and r²SCAN+rVV10, optB88-vdW and RPBE are single points on those structures. optB88-vdW is close kin to rev-vdW-DF2, so their agreement shows little, and RPBE has no dispersion, so it binds large fragments too weakly. A star marks what is adsorbed. Each fragment is alone in its cell on a clean face, where a film that grows is crowded and rough. Energies are electronic, with no zero-point energy unless they say so. The slab is Co36Si72, with its lowest 54 atoms held, in a cell of 1.12 nm² by 27.5 Å, with a dipole correction. Its k-mesh is 2×2 shifted for structures and 3×3 shifted for energies, which are extrapolated from a Gaussian smearing of 0.2 eV. Each energy had a search for lower electronic states. rev-vdW-DF2's also tested for a magnet, and the other methods have spin only where it found one. Wavenumbers are with the slab held still, so by the reduced mass the stretch of a bond to one of its atoms is too low, by up to about half where that atom is much the lighter. Reactants and products are each at their lowest found, and apart, from runs that aren't among those timed here. Atoms count as bonded within 1.22 times the sum of their covalent radii plus 0.1 Å, and hollows of different stacking aren't told apart.", "search": "The learned potential PET-MAD began 18 scans and 40 guesses with the bonds half made, and refined the lowest, which it also tried at 24 other places. Another learned potential climbed from 32 copies of the lowest tops. DFT tried 3 of the lowest paths, and a lower one may exist. Moves between sites and conformers are taken to be faster than the step. One calculator jumped between all these structures, which is the likely cause of any warning on its trajectory's energy.", "known_errors": ["Against 15 barriers of small molecules on Ru, Rh, Ir and NiAl, derived from measurements (three are those of functionals that match molecular beams, one of them RPBE), the mean absolute error was 0.41 eV (46% of the mean size) in rev-vdW-DF2, 0.50 (55%) in r²SCAN+rVV10, 0.35 (39%) in optB88-vdW and 0.16 (18%) in RPBE. On average rev-vdW-DF2 put the 7 from the gas 0.56 eV (77%) too low, the 5 splittings on the surface 0.29 eV (31%) too low and the 3 recombinations 0.28 eV (22%) too high. In rev-vdW-DF2, 29 differences between them of over 0.2 eV (0.87 on average) were 58% off, and 86% had the right sign. So rev-vdW-DF2 missed our pass mark (0.2 eV and 25%, with differences under 50% off and 85% right in sign). RPBE met it. Trends between faces are barely tested. No measured case had a halogen, a precursor or a large ligand, or was on Mo or a silicide.", "A random 162 steps were searched again on PET-MAD alone, about three times as hard and from another seed. In rev-vdW-DF2 its top was over 0.1 eV lower (about 14% of a typical barrier) in 24, and that much higher in 11. Only 10 of the lower ones were converged saddles that lead to the products, and those were at most 0.5 eV lower.", "As a test of the program alone, VASP made r²SCAN+rVV10 single points on the same structures for 1099 steps of smaller fragments without spin. Its barriers differed from our DFT code's by a mean 0.004 eV (0.6% of their mean size), and by at most 0.03."], "outcome": "The top is a saddle that was converged on DFT's forces, with a negative curvature along its mode. DFT relaxations from its two sides gave the structures before and after it. Those could stop at 0.05 eV/Å, so either may be a shelf and no true minimum.", "top_above_the_reactants_eV": {"rev-vdW-DF2": 0.68, "r²SCAN+rVV10": 0.65, "optB88-vdW": 0.71, "RPBE": 0.79, "range": "0.14 eV, 20% of their mean size (0.06 eV without RPBE)"}, "reaction_energy_eV": {"rev-vdW-DF2": -0.15, "r²SCAN+rVV10": -0.29, "optB88-vdW": -0.11, "RPBE": -0.13, "range": "0.18 eV, 106% of their mean size (0.18 eV without RPBE)", "signs": "agree"}, "rates": {"about": "By transition-state theory, at kT/h over the highest in free energy of the top and the two sides, with no tunnelling, diffusion or count of equivalent paths. Where two fragments meet, a constant is per site, and is to be multiplied by both coverages. The adsorbate's atoms vibrate harmonically on a rigid slab, with imaginary modes and those under 50 cm⁻¹ raised to that, which understates the entropy of what is loosely bound.", "°C": [200, 300, 400], "forward": {"rev-vdW-DF2_zero_point_change_to_the_top_eV": -0.14, "rev-vdW-DF2_prefactor_over_the_top_at_300_°C_per_s": "9.0e+11", "log10_rate_constant_per_s": {"rev-vdW-DF2": [6.2, 7.3, 8.0], "r²SCAN+rVV10": [6.6, 7.5, 8.2], "optB88-vdW": [5.9, 7.0, 7.7], "RPBE": [5.1, 6.3, 7.2], "range": [1.5, 1.2, 1.0], "range_without_RPBE": [0.7, 0.5, 0.5]}}, "backward": {"rev-vdW-DF2_zero_point_change_to_the_top_eV": -0.03, "rev-vdW-DF2_prefactor_over_the_top_at_300_°C_per_s": "3.5e+12", "log10_rate_constant_per_s": {"rev-vdW-DF2": [4.0, 5.5, 6.6], "r²SCAN+rVV10": [2.9, 4.6, 5.8], "optB88-vdW": [4.1, 5.6, 6.6], "RPBE": [3.2, 4.8, 6.0], "range": [1.2, 1.0, 0.8], "range_without_RPBE": [1.2, 1.0, 0.8]}}}, "in_rev-vdW-DF2": {"apart": {"CH3N*": "N to 1 Co and 1 Si", "CH2N*": "N to 1 Co and 1 Si", "H*": "H to 1 Co and 1 Si"}, "along_the_path": {"before": {"eV_against_the_top_on_the_structures_mesh": -0.68, "parting_C1–H3_Å": 1.11, "bonded": "N to 1 Co and 1 Si"}, "top": {"eV_against_the_top_on_the_structures_mesh": 0.0, "parting_C1–H3_Å": 1.58, "bonded": "H to 1 Si; N to 1 Co and 1 Si"}, "after": {"eV_against_the_top_on_the_structures_mesh": -0.59, "parting_C1–H3_Å": 2.89, "bonded": "H to 1 Si; N to 1 Co and 1 Si"}}, "at_the_top": {"bonds_to_the_slab_Å": {"H3–Si(s)": [1.67], "N5–Si(s)": [1.75], "N5–Co(s)": [1.91]}, "own_bonds_Å": {"C1–H2": 1.1, "C1–H4": 1.1, "C1–N5": 1.33}, "bader_charge_e": -1.2, "bader_charges_e": {"C1": 0.54, "H2": 0.06, "H3": -0.33, "H4": 0.05, "N5": -1.52}, "work_function_eV": {"clean": 5.15, "with_it": 4.62}, "d_band_centre_of_the_bonded_atoms_when_clean_eV": -1.26, "largest_move_of_a_slab_atom_Å": 0.16, "wavenumbers_cm-1": "969i 144 250 364 412 486 535 924 1066 1115 1293 1405 1480 2944 3024", "structure_Å": "C1 0.00 0.00 2.18; H2 0.62 0.84 2.53; H3 1.32 -0.64 1.58; H4 -0.34 -0.70 2.96; N5 -0.75 0.19 1.10; Si(s) 1.89 -0.45 0.03; Co(s) -0.05 0.74 -0.59; Si(s) -2.03 -0.49 0.13"}}, "run_times": ["a search for a fragment's poses with the learned potential PET-MAD (113 atoms): 251 s on 16 vCPUs (AMD EPYC).", "a search for a step's saddles with the learned potential PET-MAD (113 atoms): 1,819 s on 16 vCPUs (AMD EPYC).", "rev-vdW-DF2 search for a saddle and its ends in our DFT code, with the learned potential PET-MAD choosing the steps, 2 runs (113 atoms): 700 to 996 s each on 16 vCPUs (AMD EPYC).", "rev-vdW-DF2 relaxation of a slab in our DFT code (108 atoms): 32 s on 16 vCPUs (AMD EPYC).", "rev-vdW-DF2 single point on a slab in our DFT code, with a search for lower electronic states, 3 runs (108 to 113 atoms): 19 to 405 s each on 16 vCPUs (AMD EPYC).", "r²SCAN+rVV10 single point on a slab in our DFT code, with a search for lower electronic states, 2 runs (108 to 113 atoms): 115 to 366 s each on 16 vCPUs (AMD EPYC, Intel Xeon).", "optB88-vdW single point on a slab in our DFT code, with a search for lower electronic states, 2 runs (108 to 113 atoms): 45 to 82 s each on 16 vCPUs (AMD EPYC).", "RPBE single point on a slab in our DFT code, with a search for lower electronic states, 2 runs (108 to 113 atoms): 34 to 54 s each on 16 vCPUs (AMD EPYC).", "searches for saddles and their ends with a learned potential, and not DFT (113 atoms): 8 s on one shared H100.", "rev-vdW-DF2 force constants of an adsorbate by finite differences in our DFT code (113 atoms): 645 s on 16 vCPUs (AMD EPYC)."]}